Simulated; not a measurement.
{"formula": "La4Ir7Ge6", "space_group": "Im-3m", "property": "electric field gradients and quadrupole couplings", "method": {"name": "r²SCAN", "program": "dft", "known_error": "These runs use's own PAW data, which differ from the ground state's."}, "notes": ["The gradients are for atoms at rest. Vzz is the tensor's principal value of largest size. A coupling is the size of eQVzz/h, for the isotope's tabulated quadrupole moment Q (Stone, IAEA, INDC(NDS)-0833, 2021). A site's number counts its element's sites in the structure's order.", "Spin–orbit coupling is left out, which can move the gradients at and beside Ir. In our tests it moved some heavy elements' by next to nothing, and Bi's in Bi₂Se₃ by over half."], "caution": "Some of these results are doubtful; see the notes after them.", "values": {"sites": {"La": {"Vzz_1e21_V_per_m2": 19.8, "asymmetry": 0.0, "isotope": "139La", "quadrupole_coupling_size_MHz": 98.4, "highest_NQR_line_MHz": 21.1}, "Ir1": {"Vzz_1e21_V_per_m2": 0.0}, "Ir2": {"Vzz_1e21_V_per_m2": -4.83, "asymmetry": 0.0, "Vzz_axis": "along ⟨100⟩", "isotope": "191Ir", "quadrupole_coupling_size_MHz": 95.3, "highest_NQR_line_MHz": 47.6}, "Ge": {"Vzz_1e21_V_per_m2": 3.73, "asymmetry": 0.0, "isotope": "73Ge", "quadrupole_coupling_size_MHz": 17.7, "highest_NQR_line_MHz": 2.94}}}, "structure": {"cell": {"a": 8.613}, "sites": [["La", "8c", 0.25, 0.25, 0.25], ["Ir", "2a", 0, 0, 0], ["Ir", "12d", 0.25, 0, 0.5], ["Ge", "12e", 0.3302, 0, 0]], "relaxed_in": "r²SCAN", "starting_structure": "a calculated one from the Alexandria database"}, "ground_state": {"method": "r²SCAN", "program": "dft", "energy_above_hull_meV_per_atom": 77, "magnetic_order": "none"}, "notes_on_the_results": {"notes": ["By Löwdin's projections in the DFT code, Ir2's d orbitals hold 8.02 electrons, and dxy + dx²−y² − (dxz + dyz)/2 − dz² is +0.17, with z along the axis of Vzz. These counts move charge from anions to cations, so they compare only between sites with like neighbours, and to about 0.03 electron. A positive imbalance makes Vzz more positive, but uneven p orbitals, which aren't counted, often outweigh it.", "The gradient at Ir2 is less sure than the known error says.", "At La and Ge, a coarser mesh of k-points may change the gradient by up to a quarter, or by 0.04 × 10²¹ V/m² where it is small."]}, "run_times": {"this_property": ["r²SCAN single point with electric field gradients (17 atoms, 9×9×9 k-mesh): 1.7 min on 4 vCPUs (Intel Xeon).", "r²SCAN single point with electric field gradients on a coarser k-mesh as a check (17 atoms, 7×7×7 k-mesh): 31 s on 4 vCPUs (Intel Xeon).", "r²SCAN single point (17 atoms, 7×7×7 k-mesh): 29 s on 4 vCPUs (AMD EPYC).", "Together these used 11 vCPU-minutes."]}}